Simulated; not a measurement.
{"formula": "Ho3GaO6", "space_group": "Cmc2_1", "property": "large polarons", "method": {"name": "r²SCAN, by Fröhlich's model and Feynman's solution of it, from the band masses, the Born charges and the vibrations at Γ", "program": "our DFT code", "known_error": "In our tests on six simple semiconductors and halides, the electrons' coupling lay within 20% of the value that follows from measurements in five (listed by Devreese, arXiv:cond-mat/0004497) and was half of it in CuCl (whose measured phonon we took from memory), and holes, edges of d or f bands and compounds of Pb, Bi or Po weren't tested; none of those tests used our PAW files with 4f in the core."}, "notes": ["With 4f held in the core, the band edges are those of the other electrons, and the real crystal may have a 4f level between them.", "Masses are in electron masses, at the polar phonons' energy from each band edge, and α is the Fröhlich coupling. The model leaves out short-range forces, which can trap a carrier whatever its α.", "Here k is in the reciprocal vectors of the cell that is given.", "The remaining notes are on the crystal's structure and ground state.", "Ho is calculated as trivalent, with its 4f electrons held in the core, so their moment and levels are left out. Its PAW file is pslibrary's, regenerated with an added f projector that was set by agreement with VASP.", "The gap in r²SCAN is usually too narrow, but the 4f levels that are left out, above all Pr's and Tb's, can really lie inside a wide gap, and make the real one narrower still."], "values": {"electron_frohlich_coupling": 1.78, "electron_polaron_binding_meV": 121, "electron_polaron_mass_m_e": 0.64, "hole_frohlich_coupling": 4.79, "hole_polaron_binding_meV": 341, "hole_polaron_mass_m_e": null, "mean_longitudinal_polar_phonon_meV": 66}, "structure": {"cell": {"a": 8.776, "b": 10.999, "c": 5.372}, "sites": [["Ho", "4a", 0, 0.102, 0], ["Ho", "8b", 0.1929, 0.3949, 0.0484], ["Ga", "4a", 0, 0.3067, 0.5787], ["O", "4a", 0, 0.284, 0.2409], ["O", "4a", 0, 0.4614, 0.7228], ["O", "8b", 0.1585, 0.236, 0.7585], ["O", "8b", 0.1604, 0.0169, 0.2749]], "relaxed_in": "r²SCAN", "starting_structure": "a measured one from the Crystallography Open Database"}, "ground_state": {"method": "r²SCAN", "program": "our DFT code", "energy_above_hull_meV_per_atom": 0, "magnetic_order_without_4f_moments": "none"}, "notes_on_the_results": {"notes": ["ε∞ is 3.86 and ε₀ is 13.2, and 1/ε∞ − 1/ε₀, as a mean over directions, is 0.183. The longitudinal polar modes that screen most lie between 52 and 85 meV.", "Electrons, at Γ: the conductivity mass is 0.46, and α uses ⟨√m⟩² = 0.44. Summed over the polar modes, α is 1.78, and with a mean phonon of 66 meV the length √(ħ/2mω) is 11.4 Å. The polaron is bound by 121 meV, and its mass is 0.64.", "Holes, at the zone-boundary point k = (0, 1, 0): the conductivity mass is 2.1, and α uses ⟨√m⟩² = 3.2. Summed over the polar modes, α is 4.79, and with a mean phonon of 66 meV the length √(ħ/2mω) is 4.2 Å. The polaron is bound by 341 meV, and its mass is 15. With the band's anisotropy, the coupling adds to the polaron's mass, to first order, as α = 7.64 would in a round band. By direction and band, the masses run from about 0.69 to 15 or more, so one mass stands for them only roughly. The polaron's mass counts as no value, since at so strong a coupling it rises steeply with any error in α, and the carrier may trap itself. Many carriers would lie further from the edge than the band was followed, so the conductivity mass and the polaron's mass are rough.", "Each band within 0.12 eV of an edge is calculated out to 0.4 Å⁻¹ from it, and interpolated smoothly between the calculated directions. The conductivity mass is from the carriers' mean squared speed in those bands, by Boltzmann's weights. Their kT is set to two fifths of the phonons' energy, so that a parabolic band's current would be carried at that energy.", "For the coupling and the range of masses, a band is taken as a parabola in each direction, which understates α and the polaron's mass where it flattens further out. Where it doesn't reach the phonons' energy, the parabola is fitted where it comes nearest to that, and is rough. In the coupling, a split-off band counts by its Boltzmann factor at 300 K, or is left out if it's over 0.04 eV away and flat in some direction. A polaron's mass is the conductivity mass times the factor that Feynman's whole solution gives for the ellipsoid that best fits its band."]}, "run_times": {"this_property": ["Our DFT code, r²SCAN DFPT Γ-point phonons, permittivity and Born charges with their ground state (20 atoms, 48 k-points, 96-point k-mesh for the field's response in a reduced basis): 11 min on 16 vCPUs (AMD EPYC).", "Our DFT code, r²SCAN single point with band energies, 2 runs (20 atoms, 48 k-points, bands at 56 k-points): 13 to 14 s each on 16 vCPUs (AMD EPYC).", "Together these used 2.9 vCPU-hours."]}}